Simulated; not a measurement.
{"material": "amorphous Sn₄₂Mg₃₀Zr₂₀Zn₈ oxide", "family": "amorphous oxide semiconductors", "design": {"base": "Sn", "second": "Mg", "second_percent": 30, "third": "Zn", "third_percent": 8, "fourth": "Zr", "fourth_percent": 20}, "nominal_atomic_percent": {"Mg": 11.45, "O": 61.83, "Sn": 16.03, "Zn": 3.05, "Zr": 7.63}, "method": "One cell of this glass, which learned potentials quenched from the melt and DFT then relaxed. One cell's values scatter about the glass's. Springs kept the hot anions from pairing. So fast a quench leaves more disorder than a real glass has, and the composition may really crystallise or unmix. VASP then calculated the cells in r²SCAN+rVV10 at one k-point, without spin. A cell counts as relaxed if no force is over 0.15 eV/Å. A learned potential proposes how the ions follow a strain or a field, and directions in which it slides are pinned. That can leave one cell's modulus a fifth too high. The moduli are Voigt's averages, an upper bound. Neighbours are counted within 1.32 times the cation's usual distance to its three nearest anions, and their means are over the cations. The mean bond length averages each kind of bond's median. The formation energy is from the elements' crystals and molecules, whose runs had their own cutoff and k-meshes, with no correction. The electrons' responses are plain r²SCAN's. The spectrum is of independent electrons on a finer mesh, with the empty bands raised by HSE06's shift. Tauc's line is fitted where α is 30,000 to 200,000 per cm, and no gap is given where it ends well below the cells' lowest transitions. The index is at 633 nm, from ε∞ in a finite field, with that spectrum's dispersion.", "check_against_measurements": {"summary": "Against measurements on dense films and bulk glasses of oxides and oxynitrides, this method's mean error, and its root-mean-square error in a change, were: density 1% low and 5% (45 cases); Young's modulus 18% low and 21% (29 cases); index 1% high and 3% (34 cases); dielectric constant κ 3% low and 37% (76 cases); Tauc gap 13% low and 23% (31 cases, and 1 with no value). Over amorphous materials of all sorts, they were 1% high and 2% for 50 bond lengths, and 1% high and 13% for 53 coordination numbers. No formation energy or thermal conductivity was compared.", "properties": {"density": {"bar": "met", "least_change_taken_as_resolved": "12%"}, "Young's modulus": {"bar": "missed, with an error in a change of 21% (23% among films), against a bar of 11% and 64% for predicting no change", "least_change_taken_as_resolved": "26%"}, "refractive index": {"bar": "missed, with an error in a change of 4.1% among films, against a bar of 3.5% and 19% for predicting no change", "least_change_taken_as_resolved": "7%"}, "dielectric constant κ": {"bar": "missed, with an error in a change of 37% (45% among films), against a bar of 15% and 90% for predicting no change", "least_change_taken_as_resolved": "57%"}, "mean bond length": {"bar": "missed, with an error in a change of 2.7% among films, against a bar of 2% and 22% for predicting no change", "least_change_taken_as_resolved": "4%"}, "mean coordination number": {"bar": "missed, with an error in a change of 13% (15% among films), against a bar of 10% and 69% for predicting no change", "least_change_taken_as_resolved": "17%"}}}, "atoms_in_the_cell": {"Mg": 11, "O": 62, "Sn": 16, "Zn": 3, "Zr": 8}, "density_g_per_cm3": 5.527, "youngs_modulus_gpa": 128.454, "mean_coordination": 5.658, "mean_bond_length_angstrom": 2.091, "formation_energy_ev_per_atom": -2.437, "static_dielectric_constant": 14.559, "refractive_index": 2.005, "tauc_gap_ev": 3.393, "bulk_modulus_gpa": 120.913, "shear_modulus_gpa": 48.549, "electronic_dielectric_constant": 3.877, "hse06_gap_between_levels_at_gamma_ev": 3.314, "failures": [], "structure_from_the_learned_potential": {"cubic_cell_side_angstrom": 10.711, "positions_angstrom": {"Mg": [[6.23, 5.464, 10.113], [10.222, 6.934, 9.039], [1.589, 10.175, 0.684], [4.895, 8.669, 10.288], [5.844, 3.471, 7.766], [9.956, 1.577, 1.847], [6.744, 7.741, 8.061], [6.75, 1.833, 3.415], [8.705, 4.791, 7.487], [0.732, 4.543, 0.129], [1.652, 6.143, 3.434]], "O": [[7.522, 3.641, 3.521], [7.912, 8.613, 6.346], [0.367, 5.472, 4.811], [2.436, 5.073, 6.977], [1.79, 3.586, 9.383], [7.363, 0.068, 3.986], [2.579, 1.838, 3.554], [7.99, 1.388, 1.825], [9.865, 0.527, 5.778], [6.951, 3.77, 0.417], [2.183, 1.156, 10.591], [10.207, 5.957, 10.668], [2.618, 10.169, 8.379], [8.546, 7.97, 9.006], [7.093, 0.514, 6.648], [4.343, 1.859, 7.776], [0.09, 0.191, 3.145], [5.062, 4.166, 6.072], [5.963, 5.863, 3.738], [3.923, 3.136, 1.142], [8.321, 5.844, 5.608], [7.965, 3.376, 6.204], [5.556, 0.691, 2.071], [2.952, 8.78, 10.688], [5.748, 8.754, 1.312], [5.023, 1.667, 4.472], [7.643, 6.376, 0.778], [1.161, 1.53, 7.904], [5.203, 1.211, 10.128], [2.257, 2.532, 5.983], [7.153, 2.098, 8.682], [4.594, 10.209, 6.399], [0.591, 7.667, 2.358], [2.01, 6.467, 9.622], [5.83, 9.351, 8.741], [7.478, 10.559, 10.588], [2.121, 7.663, 4.832], [9.438, 10.648, 8.287], [4.7, 9.255, 4.016], [5.098, 6.918, 9.312], [10.294, 2.825, 3.387], [10.217, 8.455, 4.921], [3.182, 4.717, 3.856], [1.804, 10.477, 5.293], [9.809, 3.009, 8.442], [8.903, 8.901, 1.314], [10.483, 2.926, 0.532], [5.347, 5.685, 1.289], [3.421, 6.964, 2.483], [1.778, 5.315, 1.538], [2.924, 7.517, 7.387], [4.584, 4.243, 9.177], [0.324, 8.622, 10.134], [10.383, 0.297, 0.212], [10.407, 2.988, 5.913], [0.367, 8.151, 7.485], [8.975, 5.848, 3.006], [5.597, 7.5, 6.151], [2.482, 9.861, 2.456], [6.868, 5.386, 7.881], [7.124, 8.325, 3.56], [10.562, 5.504, 7.601]], "Sn": [[9.493, 6.999, 1.41], [1.04, 9.189, 3.764], [7.038, 1.829, 0.08], [6.325, 5.678, 5.764], [9.168, 9.596, 10.039], [0.396, 1.798, 9.768], [5.8, 0.477, 8.211], [5.278, 7.588, 2.83], [3.665, 4.897, 1.934], [9.689, 9.44, 6.658], [7.159, 4.982, 2.113], [3.771, 3.154, 4.84], [1.123, 6.606, 6.305], [3.581, 5.858, 8.519], [1.951, 8.463, 8.951], [3.933, 0.359, 3.154]], "Zn": [[3.792, 8.404, 5.821], [2.1, 7.286, 0.944], [8.612, 7.414, 4.47]], "Zr": [[3.595, 2.461, 10.054], [9.34, 4.198, 4.532], [8.808, 1.781, 7.073], [6.44, 9.678, 5.35], [2.851, 0.6, 6.879], [7.234, 9.995, 2.049], [0.659, 1.559, 4.563], [1.011, 3.588, 7.418]]}}, "structure_relaxed_by_dft": {"cubic_cell_side_angstrom": 10.706, "positions_angstrom": {"Mg": [[6.232, 5.461, 10.101], [10.208, 6.937, 9.029], [1.589, 10.167, 0.674], [4.903, 8.658, 10.289], [5.841, 3.467, 7.765], [9.949, 1.572, 1.843], [6.739, 7.736, 8.054], [6.75, 1.835, 3.415], [8.699, 4.773, 7.512], [0.734, 4.54, 0.122], [1.659, 6.14, 3.432]], "O": [[7.51, 3.643, 3.518], [7.906, 8.611, 6.343], [0.368, 5.467, 4.805], [2.432, 5.072, 6.959], [1.796, 3.591, 9.374], [7.359, 0.069, 3.984], [2.57, 1.841, 3.556], [7.983, 1.384, 1.821], [9.866, 0.524, 5.782], [6.964, 3.769, 0.414], [2.176, 1.163, 10.585], [10.219, 5.965, 10.661], [2.589, 10.17, 8.376], [8.536, 7.972, 8.999], [7.089, 0.516, 6.644], [4.337, 1.868, 7.774], [0.081, 0.187, 3.147], [5.046, 4.175, 6.083], [5.973, 5.858, 3.738], [3.945, 3.123, 1.158], [8.327, 5.845, 5.613], [7.948, 3.383, 6.204], [5.549, 0.688, 2.064], [2.962, 8.783, 10.683], [5.746, 8.741, 1.318], [5.022, 1.675, 4.466], [7.65, 6.379, 0.769], [1.139, 1.537, 7.894], [5.195, 1.211, 10.122], [2.25, 2.532, 5.984], [7.154, 2.093, 8.677], [4.591, 10.217, 6.398], [0.598, 7.66, 2.357], [2.04, 6.455, 9.619], [5.822, 9.34, 8.73], [7.473, 10.554, 10.58], [2.122, 7.656, 4.825], [9.438, 10.64, 8.284], [4.688, 9.258, 4.024], [5.1, 6.913, 9.3], [10.276, 2.819, 3.381], [10.217, 8.448, 4.922], [3.193, 4.717, 3.859], [1.81, 10.47, 5.291], [9.792, 3.02, 8.439], [8.901, 8.897, 1.313], [10.476, 2.925, 0.528], [5.346, 5.679, 1.282], [3.417, 6.962, 2.483], [1.776, 5.296, 1.543], [2.926, 7.516, 7.378], [4.585, 4.238, 9.183], [0.331, 8.621, 10.126], [10.378, 0.296, 0.216], [10.395, 2.989, 5.909], [0.364, 8.141, 7.481], [8.981, 5.832, 3.0], [5.591, 7.488, 6.141], [2.477, 9.858, 2.449], [6.862, 5.378, 7.887], [7.116, 8.322, 3.564], [10.554, 5.499, 7.603]], "Sn": [[9.496, 6.996, 1.413], [1.043, 9.184, 3.761], [7.027, 1.825, 0.08], [6.333, 5.666, 5.763], [9.165, 9.592, 10.034], [0.385, 1.793, 9.759], [5.786, 0.473, 8.203], [5.267, 7.586, 2.846], [3.666, 4.892, 1.933], [9.685, 9.429, 6.656], [7.157, 4.987, 2.104], [3.766, 3.154, 4.853], [1.12, 6.608, 6.293], [3.597, 5.85, 8.489], [1.965, 8.447, 8.949], [3.923, 0.367, 3.147]], "Zn": [[3.793, 8.393, 5.815], [2.101, 7.274, 0.935], [8.613, 7.417, 4.467]], "Zr": [[3.592, 2.471, 10.057], [9.324, 4.199, 4.53], [8.797, 1.777, 7.068], [6.434, 9.678, 5.35], [2.847, 0.603, 6.88], [7.233, 9.985, 2.047], [0.647, 1.566, 4.559], [1.005, 3.596, 7.417]]}}, "run_times": ["melt and quench on the learned potential PET-MAD-S 1.6 (with VASP's single points, to correct its pressure), 6 runs (97 to 102 atoms): 2,525 to 5,824 s each on 16 vCPUs (AMD EPYC, Intel Xeon).", "r²SCAN+rVV10 relaxation in VASP, 6 runs (97 to 102 atoms): 486 to 994 s each on 16 vCPUs (AMD EPYC, Intel Xeon).", "r²SCAN response to a field in VASP, 4 runs (99 to 102 atoms): 945 to 2,683 s each on 16 vCPUs (AMD EPYC, Intel Xeon).", "r²SCAN+rVV10 force constants in VASP, 4 runs (99 to 102 atoms): 1,162 to 1,701 s each on 16 vCPUs (AMD EPYC, Intel Xeon).", "r²SCAN+rVV10 elastic constants in VASP, 6 runs (97 to 102 atoms): 1,753 to 2,864 s each on 16 vCPUs (AMD EPYC, Intel Xeon).", "HSE06 levels in VASP, 4 runs (99 to 102 atoms): 178 to 342 s each on 16 vCPUs (AMD EPYC, Intel Xeon).", "r²SCAN optical spectrum in VASP, 4 runs (99 to 102 atoms): 1,201 to 2,157 s each on 16 vCPUs (AMD EPYC, Intel Xeon)."]}